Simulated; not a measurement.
{"subject": "Diffusion of one Cu adatom on Ag(110)", "series": ["Adatoms on Ag(110), in which the adatom changes", "Cu adatoms on metals' fcc (110) faces, in which the substrate's metal changes"], "substrate": "The cell has Ag₈₄ and one adatom, in 11.53 × 12.23 Å at 90°, and is 24.1 Å high. It was cut from the fcc crystal (a = 4.077 Å in r²SCAN+rVV10), with close-packed rows along x, and its lowest 36 atoms are held. The clean slab was relaxed in each semilocal method, also from one random shake, which found nothing lower by over 0.02 eV. No other reconstruction was tried, whatever the real face does.", "method": {"r²SCAN+rVV10": "Plane-wave PAW in the DFT code, with a cutoff of 450 eV (the middle of a smooth one), 3 × 3 k-points centred on Γ, Gaussian smearing of 0.15 eV extrapolated to zero, and a dipole correction. Sites and saddles were run without spin, unless a test of each found a lower magnetic state. Each site and saddle is converged to 0.03 eV/Å on DFT's own forces, and each saddle's DFT curvature along its path is negative or nearly zero, unless a doubt says otherwise. Forces had an SCF tolerance of 1e-6 eV an atom, which is looser than the default. Each energy had the default, and the program's search for lower electronic states.", "PBEsol": "Converged in the same way at its own lattice constant (-0.6%), with a cutoff of 420 eV. Its points began at r²SCAN+rVV10's, and it had no search of its own for other sites or paths.", "RPBE": "Converged in the same way at its own lattice constant (+3.3%), with a cutoff of 420 eV. Its points began at r²SCAN+rVV10's, and it had no search of its own for other sites or paths.", "search": "The learned potential PET-MAD-S v1.6.0, corrected to this case's 21 r²SCAN+rVV10 points, proposed the structures. From 7 unlike places it found 1 site and traced 2 paths between sites, and 2 exchanges with one surface atom, of which DFT followed the lowest if it came within about 0.6 eV of the hops. Every energy here is DFT's, but which sites a saddle joins, and the stability of each point in other directions, rest on that corrected potential.", "left_out": "The energies have no zero-point or thermal part, and no spin–orbit coupling. The cell is neutral, and the surface has no defects but those named."}, "known_errors": ["Against 87 measured barriers on flat faces, mostly of metals, r²SCAN+rVV10's median error is 26% (0.08 eV), more often too high than too low, which misses our mark of 20%. Between cases that share an adatom or a substrate and differ by over 0.1 eV, it has the right order in 169 of 186 pairs, with a mean error of 47% of the mean difference. The measurements have errors too, and those of different laboratories sometimes differ severalfold. On the 67 that all three have, the median errors are 25% in r²SCAN+rVV10, 26% in PBEsol and 19% in RPBE.", "Against 26 measured adsorption energies of metal atoms, nearly all on metals, r²SCAN+rVV10's median error is 26% (0.53 eV; always guessing the measured median gives 15%), and it binds too strongly in 21. That misses our mark of 10%.", "A harder search from other starts, begun on another potential, was made for 24 random cases of this sort. It changed none of 31 barriers by over 0.03 eV, and 2 more had a value in only one of the searches. Rearranged structures are only met by chance, and it met one over 0.1 eV below the usual search's lowest in 1 of those cases. In one its lowest site was 1.6 eV (20%) higher.", "In 15 random cases on flat metals, two more layers with a finer k-mesh and more vacuum changed barriers by a mean of 0.01 eV (2% of their mean size) and at most 0.03 eV, and adsorption energies by a mean of 0.04 eV (1% or less of their mean size) and at most 0.14 eV. In 1 case the larger cell gave no barrier. In one more the two cells' lowest sites were unlike structures, 2.8 eV apart.", "In 11 random cases on flat metals, a wider cell changed barriers by a mean of 0.01 eV (3% of their mean size) and at most 0.07 eV, and adsorption energies by a mean of 0.04 eV (1% of their mean size) and at most 0.11 eV. In one more the two cells' lowest sites were unlike structures, 1.1 eV apart."], "meanings": "An adsorption energy is from the clean slab and the free atom, and is negative where the atom binds. A barrier for hopping is the highest saddle on the lowest route that was found from the adatom's lowest site to a copy of it, less that site's energy. A structure counts as rearranged, and not as a site, if an atom of the slab has left its place, or if the adatom lies over 2 Å below where it would touch the slab from above (by covalent radii). In an exchange the adatom takes a surface atom's place, and that atom becomes the adatom. Its barrier also counts from the lowest site.", "energies_eV": {"barrier for hopping, in the easiest direction": {"r²SCAN+rVV10": 0.273, "PBEsol": 0.298, "RPBE": 0.23}, "barrier for hopping, in any other direction": {"r²SCAN+rVV10": 1.256, "PBEsol": 1.264, "RPBE": 0.923}, "barrier for exchange with a surface atom": {"r²SCAN+rVV10": 0.287, "PBEsol": 0.329, "RPBE": 0.233}, "adsorption energy": {"r²SCAN+rVV10": -3.366, "PBEsol": -3.351, "RPBE": -2.401}}, "agreement_between_methods": ["The barrier for hopping spans 0.068 eV among these 3 methods, or 25% of their mean size.", "The adsorption energy spans 0.965 eV among these 3 methods, or 32% of their mean size.", "Of the easiest hop and exchange, the easiest hop is lower in PBEsol, while the two lie within 0.02 eV in r²SCAN+rVV10 and RPBE.", "They agree on the sign of each energy that more than one of them gives."], "rates_per_second": {"about": "At 25, 100, 250 and 400 °C, for crossing one copy of that saddle from the site that its barrier counts from, by transition-state theory with no tunnelling or recrossing. Every method takes r²SCAN+rVV10's prefactors, which treat the adatom alone, on a held slab, as a quantum harmonic oscillator. The prefactors haven't been checked against measurements, and an error of 0.1 eV in a barrier changes a rate 49-fold at 25 °C and 5.6-fold at 400 °C.", "hopping, in the easiest direction": {"prefactor": "2.2e12, 2.2e12, 2.2e12, 2.2e12 (from vibrations of 2.7, 4.1 and 4.8 THz at the site, and 4.3 and 5.4 THz across the saddle)", "r²SCAN+rVV10": "5.4e7, 4.6e8, 5.2e9, 2.0e10", "PBEsol": "2.0e7, 2.1e8, 3.0e9, 1.3e10", "RPBE": "2.9e8, 1.7e9, 1.4e10, 4.2e10", "fastest_over_slowest": "14, 8.3, 4.5, 3.2"}, "hopping, in any other direction": {"prefactor": "3.1e12, 3.1e12, 3.0e12, 3.0e12 (from vibrations of 2.7, 4.1 and 4.8 THz at the site, and 3.5 and 4.9 THz across the saddle)", "r²SCAN+rVV10": "1.8e-9, 3.3e-5, 2.4e0, 1.2e3", "PBEsol": "1.3e-9, 2.6e-5, 2.0e0, 1.0e3", "RPBE": "7.7e-4, 1.0e0, 3.9e3, 3.7e5", "fastest_over_slowest": "5.8e5, 4.0e4, 1.9e3, 3.6e2"}, "exchange with a surface atom": {"prefactor": "2.2e12, 2.2e12, 2.2e12, 2.2e12 (assumed to be that for hopping in the easiest direction, so these rates may be tenfold off or more)", "r²SCAN+rVV10": "3.1e7, 3.0e8, 3.8e9, 1.6e10", "PBEsol": "6.1e6, 8.0e7, 1.5e9, 7.7e9", "RPBE": "2.6e8, 1.6e9, 1.3e10, 4.0e10", "fastest_over_slowest": "42, 20, 8.4, 5.2"}}, "routes_in_r²SCAN+rVV10": {"barrier for hopping, in the easiest direction": "The route runs along the close-packed rows. On the corrected potential the route has 1 move, of 2.9 Å, and advances by (2.9, 0.0) Å.", "barrier for hopping, in any other direction": "The route runs across the close-packed rows. On the corrected potential the route has 1 move, of 4.1 Å, and advances by (0.0, -4.1) Å.", "barrier for exchange with a surface atom": "On the corrected potential the Ag atom that is pushed out ends 4.7 Å from where the adatom was, across the close-packed rows."}, "sites_and_saddles_in_r²SCAN+rVV10": {"lowest site": {"place": "a hollow of the trough", "nearest_neighbours_A": "1 Ag at 2.48, 4 Ag at 2.64", "height_over_the_clean_slab's_outermost_atom_A": 0.98, "most_displaced_atom_of_the_slab": "Ag, by 0.18 Å", "adatom's_Bader_charge_e": 0.04, "adatom's_Hirshfeld_moment_muB": 0.0, "change_in_the_work_function_eV": 0.0, "atoms_around_the_adatom_A": "Cu 0.00 0.00 0.00; Ag 0.00 0.00 -2.48; Ag 1.43 2.01 -0.94; Ag -1.43 2.01 -0.94; Ag 1.43 -2.01 -0.94; Ag -1.43 -2.01 -0.94; Ag 2.89 0.00 -2.30; Ag -2.89 0.00 -2.31"}, "saddle of the hop in the easiest direction": {"energy_over_the_lowest_site_eV": 0.273, "place": "a long bridge, in the trough", "nearest_neighbours_A": "2 Ag at 2.48, 2 Ag at 2.61", "height_over_the_clean_slab's_outermost_atom_A": 0.9, "most_displaced_atom_of_the_slab": "Ag, by 0.28 Å", "adatom's_Bader_charge_e": 0.05, "adatom's_Hirshfeld_moment_muB": 0.0, "change_in_the_work_function_eV": -0.02, "adatom's_rough_share_of_the_motion_along_the_path": 0.78, "atoms_around_the_adatom_A": "Cu 0.00 0.00 0.00; Ag 0.00 -2.32 -0.88; Ag 0.00 2.32 -0.88; Ag -1.42 0.00 -2.19; Ag 1.42 0.00 -2.19; Ag -2.85 -2.05 -0.88; Ag -2.85 2.05 -0.88; Ag 2.85 -2.05 -0.88; Ag 2.85 2.05 -0.88"}, "saddle of the hop in another direction": {"energy_over_the_lowest_site_eV": 1.256, "place": "a short bridge, on a row", "nearest_neighbours_A": "2 Ag at 2.46", "height_over_the_clean_slab's_outermost_atom_A": 1.97, "most_displaced_atom_of_the_slab": "Ag, by 0.05 Å", "adatom's_Bader_charge_e": 0.0, "adatom's_Hirshfeld_moment_muB": 0.0, "change_in_the_work_function_eV": -0.05, "adatom's_rough_share_of_the_motion_along_the_path": 0.97, "atoms_around_the_adatom_A": "Cu 0.00 0.00 0.00; Ag -1.49 0.00 -1.96; Ag 1.49 0.00 -1.96; Ag 0.00 2.04 -3.29; Ag 0.00 -2.04 -3.29; Ag -1.44 4.07 -1.97; Ag 1.44 -4.07 -1.97; Ag 1.44 4.07 -1.97; Ag -1.44 -4.07 -1.97; Ag -4.33 0.00 -1.98; Ag 4.33 0.00 -1.98"}, "saddle of the exchange": {"energy_over_the_lowest_site_eV": 0.287, "nearest_neighbours_A": "1 Ag at 2.49, 1 Ag at 2.51, 1 Ag at 2.61, 1 Ag at 2.66, 1 Ag at 2.83", "height_over_the_clean_slab's_outermost_atom_A": 0.67, "most_displaced_atom_of_the_slab": "Ag, by 1.00 Å, with its neighbours 1 Cu at 2.51, 1 Ag at 2.70, 1 Ag at 2.73, 1 Ag at 2.90, 1 Ag at 2.92, 1 Ag at 3.13 Å", "adatom's_Bader_charge_e": 0.05, "adatom's_Hirshfeld_moment_muB": 0.0, "change_in_the_work_function_eV": 0.01, "adatom's_rough_share_of_the_motion_along_the_path": 0.44, "atoms_around_the_adatom_A": "Cu 0.00 0.00 0.00; Ag 1.12 0.50 -2.17; Ag -0.42 -2.47 -0.19; Ag -0.36 2.50 -0.65; Ag -1.76 0.40 -1.95; Ag 2.30 -1.53 -0.64; Ag 2.50 2.44 -0.67; Ag -3.17 -1.64 -0.64; Ag -0.35 -1.61 -3.45; Ag -3.23 2.47 -0.67"}, "end of the exchange": {"nearest_neighbours_A": "2 Ag at 2.62, 2 Ag at 2.68, 1 Ag at 2.69, 1 Ag at 2.79, 1 Ag at 2.82, 1 Ag at 2.83", "height_over_the_clean_slab's_outermost_atom_A": -0.25, "most_displaced_atom_of_the_slab": "Ag, by 2.48 Å, with its neighbours 1 Cu at 2.62, 1 Ag at 2.67, 1 Ag at 2.76, 1 Ag at 2.81, 1 Ag at 2.96 Å", "place": "in the place of the atom that it pushed out", "adatom's_Bader_charge_e": 0.07, "adatom's_Hirshfeld_moment_muB": 0.0, "change_in_the_work_function_eV": -0.05, "atoms_around_the_adatom_A": "Cu 0.00 0.00 0.00; Ag 0.01 0.00 -2.62; Ag -1.08 -1.93 1.41; Ag 1.42 2.01 -1.06; Ag -1.42 2.01 -1.07; Ag 1.41 -2.05 -1.03; Ag -1.43 -2.05 -1.24; Ag -2.81 -0.03 0.26; Ag 2.82 -0.01 0.26; Ag 2.88 -0.02 -2.57; Ag -2.89 0.00 -2.59; Ag 0.01 4.08 0.24; Ag 0.04 -4.18 0.27"}}, "clean_surface": {"work_function_eV": {"r²SCAN+rVV10": 4.19, "PBEsol": 4.29, "RPBE": 3.98}, "top_layer's_d_band_centre_from_the_Fermi_level_eV": {"r²SCAN+rVV10": {"Ag": -4.32}}}, "free_atom": {"moment_muB": {"r²SCAN+rVV10": 1.0, "PBEsol": 1.0, "RPBE": 1.0}}, "run_times": ["r²SCAN+rVV10 relaxation of a bulk metal in the DFT code (1 atoms): 8 s on 8 vCPUs (AMD EPYC).", "r²SCAN+rVV10 relaxation of a clean slab (84 atoms): 518 s on 16 vCPUs (AMD EPYC).", "search for sites and paths on the learned potential PET-MAD-S v1.6.0 (85 atoms): 204 s on 8 vCPUs (AMD EPYC).", "r²SCAN+rVV10 single points that steer the search in the DFT code, 3 runs (85 atoms): 14 to 22 s each on one H100.", "search for sites and paths on the learned potential PET-MAD-S v1.6.0, corrected to the DFT points so far, 2 runs (85 atoms): 283 to 414 s each on 8 vCPUs (AMD EPYC, Intel Xeon).", "r²SCAN+rVV10 points that settle a minimum, and its search for lower states, in the DFT code, 2 runs (85 atoms): 42 to 43 s each on one H100.", "r²SCAN+rVV10 points that settle a saddle, and its search for lower states, in the DFT code, 4 runs (85 atoms): 46 to 95 s each on one H100.", "r²SCAN+rVV10 single point of a clean slab, with the search for lower states, in the DFT code (84 atoms): 584 s on 16 vCPUs (AMD EPYC).", "r²SCAN+rVV10 states of a free atom in the DFT code (1 atoms): 31 s on 8 vCPUs (AMD EPYC).", "r²SCAN+rVV10 single points for the adatom's vibrations in the DFT code, 3 runs (85 atoms): 25 to 32 s each on one H100.", "PBEsol relaxation of a bulk metal in the DFT code (1 atoms): 8 s on 8 vCPUs (AMD EPYC).", "PBEsol relaxation of a clean slab, 2 runs (84 atoms): 24 to 316 s each on 16 vCPUs (AMD EPYC).", "PBEsol single point of a clean slab, with the search for lower states, in the DFT code (84 atoms): 492 s on 16 vCPUs (AMD EPYC).", "PBEsol states of a free atom in the DFT code (1 atoms): 11 s on 8 vCPUs (AMD EPYC).", "PBEsol points that settle a minimum, and its search for lower states, in the DFT code (85 atoms): 31 s on one H100.", "PBEsol points that settle a saddle, and its search for lower states, in the DFT code, 4 runs (85 atoms): 35 to 42 s each on one H100.", "RPBE relaxation of a bulk metal in the DFT code (1 atoms): 8 s on 8 vCPUs (AMD EPYC).", "RPBE relaxation of a clean slab, 2 runs (84 atoms): 24 to 328 s each on 16 vCPUs (AMD EPYC).", "RPBE single point of a clean slab, with the search for lower states, in the DFT code (84 atoms): 362 s on 16 vCPUs (AMD EPYC).", "RPBE states of a free atom in the DFT code (1 atoms): 11 s on 8 vCPUs (AMD EPYC).", "RPBE points that settle a minimum, and its search for lower states, in the DFT code (85 atoms): 36 s on one H100.", "RPBE points that settle a saddle, and its search for lower states, in the DFT code, 4 runs (85 atoms): 32 to 44 s each on one H100."]}